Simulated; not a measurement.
{"formula": "YbPdF6", "space_group": "R-3", "property": "effective masses", "method": {"name": "r²SCAN without spin–orbit coupling or phonons, as the bare bands' conductivity masses, averaged over each edge's carriers at 300 K", "program": "The DFT code and BoltzTraP2 26.3.1"}, "notes": ["A carrier's mass is the harmonic mean over directions.", "The distance to the next band is the least at one k-point, among the states within 0.1 eV of the edge.", "The masses are averaged over magnetic domains.", "A density-of-states mass is that of one band with both spins which would hold as many carriers.", "Spin–orbit coupling on its heavy atoms can change the masses markedly.", "The moments are held in their order, which a real crystal may have lost at 300 K. Another order, even of nearly the same energy, can halve or double a heavy mass.", "Coordinates of k are in the reciprocal axes of the conventional cell.", "The remaining notes are on the crystal's structure and ground state.", "r²SCAN binds trivalent Yb too weakly, by about 0.6 eV for each Yb atom beyond its usual error, and divalent YbCl₂ by 0.4, in our tests against measurement. It also puts Yb's filled 4f levels too high, which narrows the gap of a compound of divalent Yb or closes it.", "Beside the open 4f shell of trivalent Ce, Eu or Yb, the gap in r²SCAN usually opens at the 4f levels, and was 4 to 8 times too narrow in our tests on five oxides.", "r²SCAN can choose the wrong magnetic order, or give one to a crystal that really has none."], "caution": "Some of these results are doubtful; see the notes after them.", "values": {"electron_mass_mₑ": 10, "electron_masses_by_direction_mₑ": {"in the ab plane": 11, "along c": 8.6}, "electron_density_of_states_mass_mₑ": 16, "effective_density_of_conduction_states_at_300_K_per_cm3": 1.7e+21, "conduction_bottom_at": "near k = (0.12, 0.37, 1.34)", "distance_to_the_next_conduction_band_of_its_spin_eV": 0.1, "distance_to_the_conduction_bottom_of_the_other_spin_eV": 0.74, "hole_mass_mₑ": 3.3, "hole_masses_by_direction_mₑ": {"in the ab plane": 3.6, "along c": 2.8}, "hole_density_of_states_mass_mₑ": 2.5, "effective_density_of_valence_states_at_300_K_per_cm3": 1e+20, "valence_top_at": "zone-boundary point k = (0.5, 0, 0.5)", "distance_to_the_next_valence_band_of_its_spin_eV": 0.56, "distance_to_the_valence_top_of_the_other_spin_eV": 1.14}, "structure": {"cell": {"a": 5.271, "c": 14.728}, "sites": [["Yb", "3a", 0, 0, 0], ["Pd", "3b", 0, 0, 0.5], ["F", "18f", 0.022, 0.3186, 0.5811]], "relaxed_in": "r²SCAN", "starting_structure": "a calculated one from the Alexandria database"}, "ground_state": {"method": "r²SCAN", "program": "dft", "energy_above_hull_meV_per_atom": 84, "magnetic_order": "ferrimagnetic"}, "notes_on_the_results": {"notes": ["HSE06 puts the conduction bottom at zone-boundary point k = (0, 0.5, 1), so the electrons' masses may differ from these.", "The gap of these bands, 0.48 eV, is well under HSE06's, 2.43, so their edges may be other states than the real ones, or have other shapes.", "The remaining notes are on the crystal's structure and ground state.", "A distortion to a lower symmetry strains the crystal by up to 2.3% and shifts atoms by up to 0.07 Å, which is averaged out in the structure that is given."], "on_the_method": {"known_error": "We have no test on magnets or on bands as narrow as its electrons' and holes', whose masses depend strongly on the functional, and whose real carriers often hop as small polarons."}}, "run_times": {"this_property": ["r²SCAN single point with band energies, 5 runs (8 atoms, 7×7×7 k-mesh, spin-polarised): from 14 s (bands at 226 k-points) to 46 s (bands at 320 k-points) on 16 vCPUs, summing to 2.8 min.", "BoltzTraP2, band interpolation and Boltzmann transport (8 atoms, 3 bands, 566 irreducible k-points): 12 s on 4 vCPUs (AMD EPYC).", "Together these used 45 vCPU-minutes."]}}